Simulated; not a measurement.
{"formula": "SrRhZnGa", "space_group": "R3m", "property": "optical response and colour of a metal", "method": {"name": "r²SCAN", "program": "dft", "known_error": "In our tests on 21 metals, its reflectance near 633 nm missed the measured one by 4 percentage points in the median, but by 19 to 28 in copper, TiN and AuAl₂, and in an earlier test by 38 in VN."}, "notes": ["The spectrum is that of independent particles, without local fields or spin–orbit coupling. The free electrons' damping isn't calculated, but taken as 0.1 eV. The transitions between bands are smeared by 0.1 eV, and their lifetimes, which would smooth peaks and dips, are left out.", "A reflectance is a flat surface's at normal incidence, and the colour is that of its mirror reflection in daylight. They and ε are means over polarisations. The film is free-standing and has that mean ε, and the sunlight is AM1.5G. The sphere is far smaller than the wavelength, and a value for a range is a mean over photon energy.", "The lowest plasmon is taken as the first energy at which ε₁ rises through zero with an ε₂ under 2, or under 5 if that zero is sharp. The strongest peak of energy loss can lie far higher. Over 8 eV ε₁ often grazes zero, so the plasmon can be many eV wide, and another zero could have counted. Its energy hasn't been tested against measurement."], "values": {"unscreened_plasma_energy_of_free_electrons_eV": 5.02, "least_unscreened_plasma_energy_over_polarisations_eV": 2.54, "polarisation_of_plasmon_and_onset": "across c", "lowest_plasmon_eV": 12.0, "interband_onset_eV": null, "reflectance_percent": {"450 nm": 49, "550 nm": 51, "633 nm": 56, "650 nm": 59}, "permittivity_at_633_nm": {"ε1": -4.3, "ε2": 7.8}, "interband_ε2": {"0.5 eV": 55, "0.75 eV": 33, "1 eV": 27, "1.25 eV": 18, "1.5 eV": 12, "2 eV": 7.7, "3 eV": 5.9, "5 eV": 4.5}, "plasmonic_quality_−ε1/ε2_at_633_nm": 0.56, "colour_CIELAB": {"L*": 77, "a*": 1, "b*": 2, "C*": 2}, "sunlight_absorbed_by_an_opaque_piece_percent": 39, "daylight_through_a_10_nm_film_percent": 44, "width_of_hyperbolic_range_eV": 0.0, "absorption_of_a_small_sphere_in_water_um2_per_um3": {"400 to 700 nm": 27, "700 to 1350 nm": 5.6}, "mean_interband_ε2_from_800_to_2500_nm": 27}, "structure": {"cell": {"a": 4.341, "c": 16.353}, "sites": [["Sr", "3a", 0, 0, 0], ["Rh", "3a", 0, 0, 0.1885], ["Zn", "3a", 0, 0, 0.8108], ["Ga", "3a", 0, 0, 0.5241]], "relaxed_in": "r²SCAN", "starting_structure": "a calculated one from the Alexandria database"}, "ground_state": {"method": "r²SCAN", "program": "dft", "energy_above_hull_meV_per_atom": 61, "magnetic_order": "none"}, "notes_on_the_results": {"notes": ["The free electrons' plasma energy is 5.02 eV (5.9 across c and 2.5 along c). The plasmon is given for light polarised across c, where the crystal conducts best. That polarisation's ε₁ first rises through zero at 3.86 eV, but with an ε₂ of 2.8 that is too damped to count as a plasmon. With such a loss a zero counts only if its width is under a fifth of its energy, and this one's width is 0.79 eV. The lowest zero that is sharp, or has little loss, is the plasmon at 12.00 eV.", "Up to 8 eV, the mean ε₂ of the transitions between bands has local peaks of 57 at 0.4 eV, 5.6 at 4.8 eV and 5.5 at 6.7 eV. For light polarised across c, the ε₂ of the transitions between bands is already over 1 at 0.3 eV, the lowest energy that is looked at, so no onset is given. A clear window, in which it stays under 1 just above the plasmon, is looked for only where the plasmon lies under 5 eV.", "At 633 nm, by axis, ε is −8.2 + 7.5i across c and 3.5 + 8.4i along c. Depending on the polarisation, it reflects 67% across c and 34% along c, a contrast of 33 points.", "Between 0.5 and 5 eV, a small sphere of it in water absorbs with its most prominent peak at 3.51 eV, where its cross-section for each volume is 91 μm² per μm³ and ε is −2.7 + 2.9i for the polarisation that absorbs most. The sphere's plasmon needs ε₁ near −3.5 and a small ε₂.", "From 0.68 eV to 3.85 eV, ε₁ is negative for one polarisation and positive for another, and that is the widest of several such stretches. But to count as hyperbolic it has to be larger in size than ε₂ in both, and no such range is 0.05 eV wide. Within that stretch it comes nearest at 2.44 eV, where ε is −6.6 + 7.9i across c and 4.1 + 7.1i along c."]}, "run_times": {"this_property": ["r²SCAN single point with independent-particle optics (4 atoms, 700 k-points, 175-point k-mesh for the optics, 63 bands, k·p interpolation between the k-points): 34 s on 4 vCPUs (AMD EPYC)."]}}